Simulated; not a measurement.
{"formula": "KCdBr2F", "space_group": "P2_1/m", "property": "band gap", "method": {"name": "HSE06, without phonons or spin–orbit coupling, but for the values that name the coupling", "program": "dft"}, "notes": ["Coordinates of k are in the reciprocal axes of the conventional cell."], "structure": {"cell": {"a": 7.425, "b": 4.106, "c": 9.752, "beta": 113.71}, "sites": [["K", "2e", 0.24, 0.25, 0.1097], ["Cd", "2e", 0.0517, 0.25, 0.6847], ["Br", "2e", 0.2154, 0.25, 0.4756], ["Br", "2e", 0.7026, 0.25, 0.1545], ["F", "2e", 0.9284, 0.25, 0.85]], "relaxed_in": "r²SCAN+rVV10", "starting_structure": "a calculated one from the Alexandria database"}, "values": {"band_gap_eV": 4.45, "gap_type": "indirect", "valence_top_at": "zone-boundary point k = (0.5, 0, 0)", "conduction_bottom_at": "Γ", "least_direct_gap_eV": 4.62, "least_direct_gap_at": "Γ", "band_gap_with_spin_orbit_eV": 4.39}, "ground_state": {"method": "r²SCAN+rVV10", "program": "dft", "energy_above_hull_meV_per_atom": 34, "band_gap_eV": 3.79, "magnetic_order": "none"}, "notes_on_the_results": {"notes": ["The gap with spin–orbit coupling is HSE06's, less the 0.06 eV that the coupling takes from the gap in r²SCAN on this structure."], "on_the_method": {"known_error": "In our tests on ten ionic halides to which it gave 4 to 6 eV, HSE06 was 1.1 to 2.6 eV narrower than the measured band gap."}}, "run_times": {"this_property": ["HSE06 single point with band energies (10 atoms, 30 k-points, bands at 7 k-points): 14 s on 16 vCPUs (AMD EPYC).", "r²SCAN single point, 2 runs (10 atoms): 7 s (36 k-points) and 17 s (140 k-points) on 4 vCPUs (Intel Xeon).", "r²SCAN single point with band energies (10 atoms, 36 k-points, bands at 97 k-points): 11 s on 16 vCPUs (AMD EPYC).", "r²SCAN single point with band energies (10 atoms, 36 k-points, bands at 21 k-points): 5 s on 4 vCPUs (AMD EPYC).", "r²SCAN+SOC single point with band energies (10 atoms, 36 k-points, with a search for the band edges over many further k-points): 9 s on 16 vCPUs (AMD EPYC).", "Together these used 11 vCPU-minutes.", "Of these, the runs added for a study of the band edges with spin–orbit coupling (methods run: r²SCAN, r²SCAN+SOC) used 7.3 vCPU-minutes.", "A calculation may also rest on runs that weren't added for it."]}}